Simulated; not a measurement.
{"subject": "InAs with Hg on 6.25% of the In sites (1.1×10²¹ cm⁻³)", "series": ["Dopants on 6.25% of the In sites of InAs (1.1×10²¹ cm⁻³)", "Hg on In in InAs"], "host": {"name": "InAs", "space_group": "F-43m", "conventional_vectors_ang": {"a": [6.082, 0.0, 0.0], "b": [0.0, 6.082, 0.0], "c": [0.0, 0.0, 6.082]}, "about": "Its lattice was relaxed beforehand in our DFT code, with r²SCAN+rVV10.", "conduction_edge_at": "Γ", "valence_edge_at": "Γ"}, "cell": {"about": "One neutral dopant in a periodic cell with the undoped lattice, so the dopants form an ordered array, all of them substitutional, with no pairs, clusters or compensating defects. It doesn't show whether so much can be dissolved, or how much of it would be active in a real sample. In particular, one neutral dopant can't form a negative DX centre by taking another's electron.", "formula": "In15As16Hg", "nearest_dopants_apart_ang": 10.5, "vectors_ang": [[-6.082, 6.082, 6.082], [6.082, -6.082, 6.082], [6.082, 6.082, -6.082]]}, "structure": {"method": "r²SCAN in VASP 6.6.1 (our patched build), on a k-mesh of 3×3×3, through Γ, with our own optimiser. PBEsol first relaxed 6 starts with no symmetry in a cell of 64 atoms: the dopant on its site, with its neighbours moved out or in, with a bond broken in either of two ways, and shaken. r²SCAN then relaxed the lowest few there, each with the symmetry that it nearly had, and the best once more with no symmetry and a bond stretched. The lowest, and up to three others that might be lower at this concentration, were then relaxed in this cell. A form with less symmetry is taken only if it's lower by about 0.03 eV. In r²SCAN, a dopant whose valence differs from the replaced atom's began with a moment, and unless one is given lost it, or was lower without it. A hybrid's own relaxation, which wasn't run, might trap a carrier that this leaves free.", "site": "In site, beside 4 As", "point_group": "-43m", "keeps_the_site's_symmetry": true, "dopant's_move_ang": 0.0, "bonds_ang": ["As 2.627", "As 2.627", "As 2.627", "As 2.627"], "the_replaced_atom's_bonds_ang": ["As 2.634", "As 2.634", "As 2.634", "As 2.634"], "atoms_near_the_dopant_ang": ["Hg 0.000 0.000 0.000", "As 1.517 -1.517 -1.517", "As -1.517 1.517 -1.517", "As -1.517 -1.517 1.517", "As 1.517 1.517 1.517"]}, "lattice_strain": {"method": "r²SCAN in VASP 6.6.1 (our patched build): the doped cell's stress, less the undoped cell's and corrected for the plane waves' cutoff and the forces left on its atoms, over the host's stiffness. This is the strain that would free the cell, to first order, averaged over the dopant's orientations. It includes the free carriers' own effect. The bands below are at the undoped lattice, and the gap's further change is the undoped host's under this strain, in r²SCAN.", "known_error": "Against measured lattices, for 17 dopants in Si, Ge, diamond, GaAs, GaSb and two oxides, the median error in the strain over the dopants' density was 0.25 Å³, or 9%, with every sign right, which passed our check. In those oxides, Nb's in SrTiO₃ was 1% too large, and Sn's in In₂O₃ 37% too small. It has no layered host.", "mean_linear_strain_percent": -0.036, "linear_strain_over_the_dopants'_density_ang3": -0.32, "gap's_further_change_eV": 0.006}, "bands": {"method": "Each method is a self-consistent run in VASP 6.6.1 (our patched build) on the structure above, with a Gaussian smearing of 0.08 eV and no spin–orbit coupling. Our own script unfolds its orbitals by projecting them on the host's Bloch states. A doped cell's band edge is where most of the weight of the host's edge state has gone, so the dopant's own states may lie in the gap beyond it. Where the dopant splits degenerate states, an edge or valley is the mean of those that fold onto one k-point of the cell. Changes are from the same cell with no dopant, and an edge's own shift is against the mean potential at the cores of the host's atoms beyond the dopant's neighbours. A share on an atom is that of the weight within all the atoms' spheres. Carriers count as free where over half of their orbital (or 35%, if that gives a whole number of them) lies on the host's few states nearest the edge, or nearly all on its nearest dozen, and the edge itself holds some. Two filled orbitals that share one such state evenly count as one. The plane waves reach 330 eV, with the PAW files As_GW, Hg and In_d_GW. The undoped host's Fermi surface for that many carriers comes from fine k-meshes of its primitive cell, in the same method, at 0 K, and gives the rigid bands' values. The unfolded band's shift and slope at 4 pairs of k-points then give the values with the dopant, and those with the same carriers in a uniform background in its place. Those points lie away from the array's Bragg planes, on HSE06's surface for the nearest of 0.5, 1, 2 or 3 carriers in the cell. An ordered array also slows an orbital just by mixing in the host's states that it folds nearby, as a random alloy wouldn't. So the slope is divided by that which the same mixture of up to 14 of the nearest would have in the rigid bands. The Fermi level and the edges keep the array's repulsion between those states, except among nearly level ones, whose mean is taken. The optical mass is ne²/ε₀ωp², with ωp unscreened, so a measured plasma edge lies lower by about √ε∞. It has no enhancement by phonons. None of these functionals has the carriers' dynamical screening, which narrows a real doped crystal's gap, and only the hybrid has part of their exchange. The absorption edge is the lowest vertical transition that the carriers don't block, whether or not it's allowed, with no excitons or band tails. The band that holds no carriers is taken to shift as its edge does. The array folds host states near the valence edge onto each other, and the dopant's self-consistent potential mixes them. The scattering potential is the root-mean-square matrix element between those that first become nearly level, about 0.26 eV from the edge and 0.73 Å⁻¹ apart, times the cell's volume. Where a second band is nearly level at the same wavevector, the mean includes the element with it too, which may be zero by symmetry. In the Born approximation the rate of scattering between them goes as its square. It isn't a mobility, and says nothing of scattering between other states. It's left out where the dopant mixes them strongly with further levels.", "known_error": "The masses missed our check against measured plasma energies: for 10 pairs of host and dopant, HSE06's median error was 32%, and the meta-GGAs' 19 to 34%. In HSE06, Mo in In₂O₃ got no mass, and counts as a miss. P in Ge was within 1%, Sn in In₂O₃ about 10% too light, C in GaAs 45% too heavy, and Nb in SrTiO₃ 65% too light. Two labs' masses for Al in ZnO themselves differ by a factor of 1.8. The rise of the absorption edge, or of the Fermi level over the valence edge, missed our check: for 10 donors in oxides and GaN, HSE06's was always above the measured one, by a median of 0.24 eV, or 82%, and the meta-GGAs' by 0.23 to 0.29 eV. It had the right order in 39 of the 41 pairs of one lab's samples that differ by over 0.05 eV. The gap's narrowing by carriers missed our check: for Si in β-Ga₂O₃ and Zn in GaAs, HSE06 gave only about 12% of that inferred from measurements, and the meta-GGAs about 5%. In our tests on F in ZnO and Al in Si, a cutoff of 620 eV with finer grids moved the meta-GGAs' change of gap, Fermi level and mass by at most 1%. For Al in 54 atoms of Si, a finer k-mesh moved HSE06's by 3%, 1% and under 1%. The array's shape matters. For 147 dopants in two shapes of cell, scaled to one concentration, r²SCAN's change of gap differed by a median of 0.012 eV (28% of it), and for one in ten by over 0.04 eV, or more than its own size. Between two shapes of cell, for 120 donors and acceptors in r²SCAN, the dopant's effect on the Fermi level differed by a median of 0.006 eV (2% of its depth), and for one in ten by over 0.04 eV (9%). Its effect on the mass differed by under 4% of the mass for nine in ten. ", "HSE06, a screened hybrid": {"k_mesh": "2×2×2, shifted off Γ", "spin": "It was run without spin.", "outcome": "Each dopant gives 1 free hole to the host's valence band, or 1.1×10²¹ cm⁻³.", "undoped_gap_eV": 0.377, "gap_change_eV": -0.123, "conduction_edge": {"shift_eV": 0.046, "weight_kept_percent": 100, "on_the_dopant_percent": 2.9}, "valence_edge": {"shift_eV": 0.169, "weight_kept_percent": 95, "on_the_dopant_percent": 4.5}, "free_holes": {"with_the_dopant": {"fermi_level_below_the_valence_edge_eV": 0.273, "fermi_level_below_the_conduction_edge_eV": 0.527, "absorption_edge's_rise_eV": 0.414, "optical_mass_in_electron_masses": 0.459, "unscreened_plasma_energy_eV": 1.83}, "undoped_in_a_uniform_background": {"gap_change_eV": -0.011, "fermi_level_below_the_valence_edge_eV": 0.299, "absorption_edge's_rise_eV": 0.553, "optical_mass_in_electron_masses": 0.472, "unscreened_plasma_energy_eV": 1.8}, "undoped_with_rigid_bands": {"fermi_level_below_the_valence_edge_eV": 0.295, "absorption_edge's_rise_eV": 0.56, "optical_mass_in_electron_masses": 0.471, "unscreened_plasma_energy_eV": 1.8, "states_at_the_fermi_level_per_eV_cm3": 6e+21}}, "band_at_the_fermi_surface": {"slope_over_the_undoped_band's": 1.02, "at_each_pair_of_k_points": [1.02, 1.03, 1.02, 1.02], "with_only_the_seven_nearest_put_down_to_the_array": 1.02, "with_the_array's_own_slowing": 0.95, "weight_kept_percent": 81, "on_the_dopant_percent": 6.1, "mostly_in_its_shell": "d", "on_the_replaced_atom_when_undoped_percent": 1.7}, "scattering_potential_for_holes_eV_ang3": 100.0}, "r²SCAN, a meta-GGA": {"k_mesh": "6×6×6, shifted off Γ", "spin": "It was run without spin.", "outcome": "Each dopant gives 1 free hole to the host's valence band, or 1.1×10²¹ cm⁻³.", "gap_change_eV": -0.105, "conduction_edge": {"shift_eV": 0.056, "weight_kept_percent": 100, "on_the_dopant_percent": 2.7}, "valence_edge": {"shift_eV": 0.161, "weight_kept_percent": 94, "on_the_dopant_percent": 5.0}, "free_holes": {"with_the_dopant": {"fermi_level_below_the_valence_edge_eV": 0.256, "fermi_level_below_the_conduction_edge_eV": 0.279, "absorption_edge's_rise_eV": 0.413, "optical_mass_in_electron_masses": 0.484, "unscreened_plasma_energy_eV": 1.78}, "undoped_in_a_uniform_background": {"gap_change_eV": 0.021, "fermi_level_below_the_valence_edge_eV": 0.28, "absorption_edge's_rise_eV": 0.563, "optical_mass_in_electron_masses": 0.497, "unscreened_plasma_energy_eV": 1.76}, "undoped_with_rigid_bands": {"fermi_level_below_the_valence_edge_eV": 0.282, "absorption_edge's_rise_eV": 0.545, "optical_mass_in_electron_masses": 0.492, "unscreened_plasma_energy_eV": 1.77, "states_at_the_fermi_level_per_eV_cm3": 6.3e+21}, "rigid_bands'_change_with_spin_orbit_coupling": {"fermi_level's_depth_eV": 0.102, "optical_mass_percent": 21}}, "band_at_the_fermi_surface": {"slope_over_the_undoped_band's": 1.01, "at_each_pair_of_k_points": [1.01, 1.03, 1.01, 1.01], "with_only_the_seven_nearest_put_down_to_the_array": 1.01, "with_the_array's_own_slowing": 0.93, "weight_kept_percent": 79, "on_the_dopant_percent": 6.7, "mostly_in_its_shell": "d", "on_the_replaced_atom_when_undoped_percent": 1.7}, "scattering_potential_for_holes_eV_ang3": 99.0}, "TASK, a meta-GGA made for band gaps": {"k_mesh": "6×6×6, shifted off Γ", "spin": "It was run without spin.", "outcome": "Each dopant gives 1 free hole to the host's valence band, or 1.1×10²¹ cm⁻³.", "gap_change_eV": -0.132, "conduction_edge": {"shift_eV": 0.048, "weight_kept_percent": 100, "on_the_dopant_percent": 3.5}, "valence_edge": {"shift_eV": 0.181, "weight_kept_percent": 94, "on_the_dopant_percent": 5.3}, "free_holes": {"with_the_dopant": {"fermi_level_below_the_valence_edge_eV": 0.261, "fermi_level_below_the_conduction_edge_eV": 0.782, "absorption_edge's_rise_eV": 0.379, "optical_mass_in_electron_masses": 0.472, "unscreened_plasma_energy_eV": 1.8}, "undoped_in_a_uniform_background": {"gap_change_eV": 0.024, "fermi_level_below_the_valence_edge_eV": 0.29, "absorption_edge's_rise_eV": 0.563, "optical_mass_in_electron_masses": 0.483, "unscreened_plasma_energy_eV": 1.78}, "undoped_with_rigid_bands": {"fermi_level_below_the_valence_edge_eV": 0.292, "absorption_edge's_rise_eV": 0.542, "optical_mass_in_electron_masses": 0.478, "unscreened_plasma_energy_eV": 1.79, "states_at_the_fermi_level_per_eV_cm3": 6.1e+21}}, "band_at_the_fermi_surface": {"slope_over_the_undoped_band's": 1.01, "at_each_pair_of_k_points": [1.0, 1.03, 1.01, 1.01], "with_only_the_seven_nearest_put_down_to_the_array": 1.0, "with_the_array's_own_slowing": 0.92, "weight_kept_percent": 78, "on_the_dopant_percent": 7.2, "mostly_in_its_shell": "d", "on_the_replaced_atom_when_undoped_percent": 1.6}, "scattering_potential_for_holes_eV_ang3": 110.0}, "LAK, a meta-GGA made for gaps and bonding": {"k_mesh": "6×6×6, shifted off Γ", "spin": "It was run without spin.", "outcome": "Each dopant gives 1 free hole to the host's valence band, or 1.1×10²¹ cm⁻³.", "gap_change_eV": -0.142, "conduction_edge": {"shift_eV": 0.044, "weight_kept_percent": 100, "on_the_dopant_percent": 3.0}, "valence_edge": {"shift_eV": 0.185, "weight_kept_percent": 93, "on_the_dopant_percent": 5.7}, "free_holes": {"with_the_dopant": {"fermi_level_below_the_valence_edge_eV": 0.241, "fermi_level_below_the_conduction_edge_eV": 0.688, "absorption_edge's_rise_eV": 0.338, "optical_mass_in_electron_masses": 0.502, "unscreened_plasma_energy_eV": 1.75}, "undoped_in_a_uniform_background": {"gap_change_eV": 0.009, "fermi_level_below_the_valence_edge_eV": 0.271, "absorption_edge's_rise_eV": 0.519, "optical_mass_in_electron_masses": 0.514, "unscreened_plasma_energy_eV": 1.73}, "undoped_with_rigid_bands": {"fermi_level_below_the_valence_edge_eV": 0.273, "absorption_edge's_rise_eV": 0.511, "optical_mass_in_electron_masses": 0.509, "unscreened_plasma_energy_eV": 1.73, "states_at_the_fermi_level_per_eV_cm3": 6.5e+21}}, "band_at_the_fermi_surface": {"slope_over_the_undoped_band's": 1.01, "at_each_pair_of_k_points": [1.0, 1.03, 1.01, 1.01], "with_only_the_seven_nearest_put_down_to_the_array": 1.0, "with_the_array's_own_slowing": 0.91, "weight_kept_percent": 76, "on_the_dopant_percent": 7.6, "mostly_in_its_shell": "d", "on_the_replaced_atom_when_undoped_percent": 1.7}, "scattering_potential_for_holes_eV_ang3": 110.0}}, "run_times": ["PBEsol relaxation of a doped cell in VASP, 6 runs (64 atoms): 239 to 476 s each on 8 vCPUs (AMD EPYC, Intel Xeon).", "r²SCAN relaxation of a doped cell in VASP, 2 runs (64 atoms): 721 to 3,283 s each on 32 vCPUs (AMD EPYC, Intel Xeon).", "r²SCAN relaxation of a doped cell in VASP (32 atoms): 562 s on 8 vCPUs (AMD EPYC).", "r²SCAN bands of the doped cell in VASP (32 atoms): 837 s on 16 vCPUs (AMD EPYC).", "r²SCAN stress of the doped cell in VASP (32 atoms): 1,097 s on 16 vCPUs (AMD EPYC).", "r²SCAN stress of the undoped cell in VASP (32 atoms): 982 s on 16 vCPUs (AMD EPYC).", "r²SCAN bands of the undoped cell in VASP (32 atoms): 598 s on 16 vCPUs (AMD EPYC).", "r²SCAN bands of the undoped cell with carriers in a uniform background in VASP (32 atoms): 562 s on 16 vCPUs (AMD EPYC).", "TASK bands of the doped cell in VASP (32 atoms): 830 s on 16 vCPUs (AMD EPYC).", "TASK bands of the undoped cell in VASP (32 atoms): 572 s on 16 vCPUs (AMD EPYC).", "TASK bands of the undoped cell with carriers in a uniform background in VASP (32 atoms): 587 s on 16 vCPUs (AMD EPYC).", "LAK bands of the doped cell in VASP (32 atoms): 587 s on 16 vCPUs (Intel Xeon).", "LAK bands of the undoped cell in VASP (32 atoms): 793 s on 16 vCPUs (AMD EPYC).", "LAK bands of the undoped cell with carriers in a uniform background in VASP (32 atoms): 782 s on 16 vCPUs (AMD EPYC).", "HSE06 bands of the doped cell in VASP (32 atoms): 1,904 s on 32 vCPUs (AMD EPYC).", "HSE06 bands of the undoped cell in VASP (32 atoms): 1,558 s on 32 vCPUs (AMD EPYC).", "HSE06 bands of the undoped cell with carriers in a uniform background in VASP (32 atoms): 1,735 s on 32 vCPUs (AMD EPYC)."]}